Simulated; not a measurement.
{"formula": "Sr2MgSi2O7", "space_group": "P-42_1m", "property": "relaxed structure and ground state", "method": {"name": "r²SCAN", "program": "ABINIT 10.8.3", "in_general": "The crystal is relaxed with density functional theory in ABINIT, a plane-wave PAW code, using r²SCAN, a meta-GGA functional, with spin. DFT starts from a learned potential's guess (PET-MAD or PET-OMat) where that lies near the starting structure, and from the starting structure too where the guess goes far. A few collinear magnetic orders are tried wherever a moment survives, and the relaxation keeps the starting symmetry unless such an order lowers it. All this is at 0 K, for perfectly ordered crystals, without zero-point energy, spin–orbit coupling, a Hubbard U or long-range dispersion forces. ABINIT's PAW files are the JTH set, which was made with PBE.", "caveats": ["With this program's PAW files, the formation energies of some oxides, nitrides and fluorides lay 0.04 to 0.07 eV per atom from another program's in tests."]}, "structure": {"cell": {"a": 8.01, "c": 5.159}, "sites": [["Sr", "4e", 0.1655, 0.6655, 0.4922], ["Mg", "2a", 0, 0, 0], ["Si", "4e", 0.3615, 0.8615, 0.0569], ["O", "2c", 0, 0.5, 0.8376], ["O", "4e", 0.3599, 0.8599, 0.7467], ["O", "8f", 0.0791, 0.1906, 0.8013]], "relaxed_in": "r²SCAN", "starting_structure": "a measured one from the Crystallography Open Database", "before_relaxation": {"space_group": "P-42_1m", "cell": {"a": 8.011, "c": 5.164}, "sites": [["Sr", "4e", 0.1659, 0.6659, 0.4926], ["Mg", "2a", 0, 0, 0], ["Si", "4e", 0.3647, 0.8647, 0.0542], ["O", "2c", 0, 0.5, 0.842], ["O", "4e", 0.3616, 0.8616, 0.7494], ["O", "8f", 0.0788, 0.1947, 0.8111]]}}, "values": {"volume_Å3_per_atom": 13.79, "density_g_per_cm3": 3.69, "formation_energy_eV_per_atom": -3.26, "band_gap_eV": 5.26, "least_direct_gap_eV": 5.56, "magnetic_order": "none"}, "measured": ["Measured at 293 K: a = 8.011 Å and c = 5.164 Å (Endo et al., Inorganic Chemistry, 2010; COD 4317123). The relaxed volume is 0.1% smaller. In the measured cell, the relaxed fractional coordinates put every atom within 0.06 Å of its measured place."], "notes_on_the_results": {"notes": ["Relaxed Sr₂MgSi₂O₇: space group P-42_1m, 24 atoms in the primitive cell, 13.79 Å³ per atom, 3.69 g/cm³", "Neighbours: Sr has 8 O at 2.55 to 2.78 Å. Mg has 4 O at 1.94 Å [MgO₄ tetrahedron, angles 106 to 116°]. Si has 4 O (1 at 1.60, 2 at 1.62 and 1 at 1.66 Å) [SiO₄ tetrahedron, angles 103 to 116°]. O1 has 2 Si at 1.66 Å (142° apart) and 2 Sr at 2.59 Å. O2 has 1 Si at 1.60 Å and 3 Sr (1 at 2.56 and 2 at 2.75 Å). O3 has 1 Si at 1.62 Å, 1 Mg at 1.94 Å and 2 Sr at 2.55 and 2.78 Å. The shortest Mg–Si distance is 3.11 Å, Si–Si 3.14 Å, Sr–Si 3.16 Å, Sr–Sr 3.75 Å and Sr–Mg 3.92 Å.", "Formation energy: −3.260 eV per atom, from fcc Sr (space group Fm-3m, ferromagnetic in r²SCAN, unlike the real metal; the moments lower it by about 8 meV per atom), hcp Mg (space group P6_3/mmc), Si (space group Fd-3m) and O₂ molecules.", "Magnetism: no moments survive from a start with parallel spins.", "Band gap (r²SCAN): 5.26 eV, indirect, from Z to Γ. The least direct gap is 5.56 eV, at Γ."]}, "run_times": {"this_calculation": ["ABINIT, r²SCAN single point, 2 runs (24 atoms): 5.7 min (16 k-points, spin-polarised, light settings) and 8.2 min (72 k-points) on 16 vCPUs.", "The learned potential PET-OMat, finite-difference Hessian to precondition DFT's relaxation (24 atoms): 9 s on 4 vCPUs (Intel Xeon).", "ABINIT, r²SCAN relaxation (24 atoms, 16 k-points, 2 steps): 7.2 min on 16 vCPUs (Intel Xeon).", "ABINIT, r²SCAN single point with band energies (24 atoms, 24 k-points, bands at 51 k-points): 9.7 min on 16 vCPUs (AMD EPYC).", "Together these used 8.2 vCPU-hours."]}}